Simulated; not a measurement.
{"formula": "Rb2AgHgF6", "space_group": "Fm-3m", "property": "altermagnetism and spin splitting", "method": {"name": "r²SCAN", "program": "dft", "known_error": "Its classing of a given order agreed with a second analysis for all 137 antiferromagnets in our tests, so it is as sure as the calculated order and structure."}, "notes": ["These values belong to the calculated collinear order, which may well not be the real one, and another order would have others.", "In the calculated order, spins are opposed in half of the Ag–Ag pairs at 6.29 Å and in all at 8.89 Å. The real crystal's pattern can be another.", "The values leave out spin–orbit coupling.", "The remaining notes are on the crystal's structure and ground state.", "Without a U, r²SCAN can turn an insulating oxide or halide with moments into a metal.", "r²SCAN can give a metal moments that are too large, or that the real one lacks, and can choose the wrong order."], "caution": "The crystal's structure or ground state is in some doubt; see the notes after the results.", "values": {"is_altermagnet": false, "largest_spin_moment_within_a_sphere_μB": 0.38}, "structure": {"cell": {"a": 8.895}, "sites": [["Rb", "8c", 0.25, 0.25, 0.25], ["Ag", "4a", 0, 0, 0], ["Hg", "4b", 0.5, 0.5, 0.5], ["F", "24e", 0.2475, 0, 0]], "relaxed_in": "r²SCAN", "starting_structure": "a calculated one from the Open Quantum Materials Database"}, "ground_state": {"method": "r²SCAN", "program": "dft", "energy_above_hull_meV_per_atom": 24, "magnetic_order": "antiferromagnetic"}, "notes_on_the_results": {"notes": ["It isn't an altermagnet, since a translation takes one spin's atoms to the other's, which makes the two spins' bands the same at every k-point. None of the orders that were searched is one.", "The remaining notes are on the crystal's structure and ground state.", "The Ag ions lie on a symmetry axis and, by a rough count from the net moment, may have their d level partly filled. Uniform strains that split it led to no clearly lower state, but no run started from a Jahn–Teller distortion that alternates from ion to ion. So r²SCAN could have missed a gap that needs such a distortion, or an order of the orbitals or charges."]}}